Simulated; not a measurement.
{"formula": "Mn3Ni", "space_group": "P4/mmm", "property": "Bader charges", "method": {"name": "r²SCAN, with Bader's analysis of the density", "program": "our DFT code", "known_error": "In our tests on over 100 crystals, our DFT code's and VASP's mean charges of an element differed by 0.01 e in the median, and by about 0.3 e at most, in perchlorates, where our DFT code's match a calculation with all the electrons."}, "notes": ["Sites are numbered by element in the order of the structure's list, and are given only where an element's atoms differ by 0.05 e or more.", "A Bader charge is not an oxidation state: in a salt it's usually smaller, and in an alloy it also counts how the atoms share the space.", "Our own script averages the atoms' charges, and gives any maximum of the density on a bond between two like atoms of a non-metal or metalloid to those atoms.", "Electrons between the atoms, as in an electride, count as an atom's unless the density has a maximum there.", "The remaining notes are on the crystal's structure and ground state.", "r²SCAN can give a metal moments that are too large, or that the real one lacks, and can choose the wrong order.", "r²SCAN's large moments on Mn made several metals' volumes over 5% too large in our tests."], "caution": "The crystal's structure or ground state is in some doubt; see the notes after the results.", "structure": {"cell": {"a": 2.954, "c": 6.195}, "sites": [["Mn", "1a", 0, 0, 0], ["Mn", "2h", 0.5, 0.5, 0.2652], ["Ni", "1b", 0, 0, 0.5]], "relaxed_in": "r²SCAN", "starting_structure": "a calculated one from the Alexandria database"}, "values": {"mean_charges_e": {"Mn": 0.23, "Ni": -0.68}, "charges_of_unlike_sites_e": {"Mn1": 0.06, "Mn2": 0.31}, "mean_basin_volumes_Å3": {"Mn": 13.2, "Ni": 14.4}}, "ground_state": {"method": "r²SCAN", "program": "our DFT code", "energy_above_hull_meV_per_atom": 7, "magnetic_order": "ferrimagnetic"}, "notes_on_the_results": {"notes": ["The remaining notes are on the crystal's structure and ground state.", "The crystal's relaxation moved far from the starting structure.", "The crystal's relaxation began in space group Pmmm with 4 atoms in the primitive cell, and ended within 0.03 Å of the higher symmetry of space group P4/mmm."]}, "run_times": {"this_property": ["Our DFT code, r²SCAN single point with Bader charges (4 atoms, 3,840 k-points, spin-polarised): 51 s on 16 vCPUs (Intel Xeon)."]}}